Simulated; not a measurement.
{"formula": "La2CoSi2", "space_group": "C2/m", "property": "Bader charges", "method": {"name": "r²SCAN, with Bader's analysis of the density", "program": "our DFT code", "known_error": "In our tests on over 100 crystals, our DFT code's and VASP's mean charges of an element differed by 0.01 e in the median, and by about 0.3 e at most, in perchlorates, where our DFT code's match a calculation with all the electrons."}, "notes": ["Sites are numbered by element in the order of the structure's list, and are given only where an element's atoms differ by 0.05 e or more.", "A Bader charge is not an oxidation state: in a salt it's usually smaller, and in an alloy it also counts how the atoms share the space.", "Our own script averages the atoms' charges, and gives any maximum of the density on a bond between two like atoms of a non-metal or metalloid to those atoms.", "Electrons between the atoms, as in an electride, count as an atom's unless the density has a maximum there.", "The remaining notes are on the crystal's structure and ground state.", "r²SCAN puts the magnetic metals Cr, Fe and Co too low in energy beside many of their compounds, so one that has been made can seem unstable, most of all where that element is among its competing phases.", "r²SCAN can give a metal moments that are too large, or that the real one lacks, and can choose the wrong order."], "caution": "The crystal's structure or ground state is in some doubt; see the notes after the results.", "structure": {"cell": {"a": 11.199, "b": 4.247, "c": 10.871, "beta": 118.38}, "sites": [["La", "4i", 0.1137, 0, 0.4055], ["La", "4i", 0.2929, 0, 0.8558], ["Co", "4i", 0.4612, 0, 0.1998], ["Si", "4i", 0.0387, 0, 0.9117], ["Si", "4i", 0.403, 0, 0.3819]], "relaxed_in": "r²SCAN", "starting_structure": "a guess, made by putting other elements into a known structure and scaling its cell"}, "values": {"mean_charges_e": {"La": 1.36, "Co": -0.59, "Si": -1.06}, "charges_of_unlike_sites_e": {"La1": 1.23, "La2": 1.48, "Si1": -0.97, "Si2": -1.15}, "mean_basin_volumes_Å3": {"La": 23.2, "Co": 18.5, "Si": 24.4}}, "ground_state": {"method": "r²SCAN", "program": "our DFT code", "energy_above_hull_meV_per_atom": 86, "magnetic_order": "antiferromagnetic"}, "notes_on_the_results": {"notes": ["The remaining notes are on the crystal's structure and ground state.", "Another structure of this formula, one built by analogy in space group C2/m too but with its atoms arranged differently, lies 6 meV per atom below the crystal.", "In its magnetic order, a distortion shifts atoms by up to 0.02 Å, which is averaged out in the structure that is given."]}, "run_times": {"this_property": ["Our DFT code, r²SCAN single point with Bader charges (20 atoms, 256 k-points, spin-polarised): 6.2 min on 16 vCPUs (Intel Xeon)."]}}